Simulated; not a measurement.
{"formula": "Cu2HfTe2Se", "space_group": "C2/m", "property": "orbital make-up of the electronic states", "method": {"name": "r²SCAN, with Löwdin's projections of the states", "program": "our DFT code", "known_error": "In our tests on 61 crystals, our DFT code and VASP agreed within 0.05 eV on a centre and 1 point on a share nine times in ten, but another choice of orbitals often changes a share by 10 to 60% of itself, and typically moves a centre by 0.1 eV, or by 0.3 for an early metal's d and 0.7 for a metal's p."}, "notes": ["Our DFT code projects the states on free atoms' orbitals, made orthogonal by Löwdin's method, and our own script averages over energy, so counts and shares are approximate.", "A shell's centre is the mean energy of the middle 80% of its filled states, over all its element's atoms, and its marks are the means around their 10% and 90% points. Its count includes its share of the bonds, so a formally empty shell has one too.", "Energies are from the valence-band top, and states are counted down to −12 eV, or −17 for Hf 5d, Te 5s, Te 5p and Se 4p. A shell may have gaps between its marks, so its centre is a mean and needn't be a level. Weight in a distant band can pull a mark far out, and the centre too.", "The shares of the highest filled and the lowest empty state are means over any states that are degenerate with them. Those within 0.3 eV can differ, since a flatter band nearby can outweigh that state.", "The rest of the states lies in shells that aren't named, such as most elements' outer s, or in no orbital, as between the atoms. Most metals' empty p shells aren't projected on, so their neighbours' counts and shares take in part of that weight.", "These states are calculated without spin–orbit coupling, which would split Hf 5d, Se 4p and Te 5p, and could mix or swap the make-up of the band edges.", "The remaining notes are on the crystal's structure and ground state.", "The ground state's two gaps alone don't show whether spin–orbit coupling has inverted the bands.", "r²SCAN puts Cu's and Ag's filled d levels too high, so such a compound's gap is typically 0.6 to 1.1 eV too narrow, and can close."], "structure": {"cell": {"a": 20.429, "b": 4.021, "c": 7.226, "beta": 101.54}, "sites": [["Cu", "4i", 0.0511, 0, 0.1441], ["Cu", "4i", 0.2857, 0, 0.5787], ["Hf", "4i", 0.3557, 0, 0.9602], ["Te", "4i", 0.0741, 0, 0.8012], ["Te", "4i", 0.25, 0, 0.2158], ["Se", "4i", 0.4075, 0, 0.6716]], "relaxed_in": "r²SCAN", "starting_structure": "a calculated one from the Open Quantum Materials Database"}, "values": {"filled_shells": {"Cu 3d": {"electrons_per_atom": 9.8, "centre_eV": -2.93, "lower_mark_eV": -4.2, "upper_mark_eV": -1.7}, "Hf 5d": {"electrons_per_atom": 2.9, "centre_eV": null, "lower_mark_eV": null, "upper_mark_eV": -1.3}, "Te 5s": {"electrons_per_atom": 1.8, "centre_eV": -11.91, "lower_mark_eV": -12.7, "upper_mark_eV": -8.3}, "Te 5p": {"electrons_per_atom": 4.5, "centre_eV": -3.47, "lower_mark_eV": -5.7, "upper_mark_eV": -1.3}, "Se 4p": {"electrons_per_atom": 4.6, "centre_eV": -3.61, "lower_mark_eV": -5.4, "upper_mark_eV": -1.3}}, "shares_within_0.3_eV_of_the_valence_band_top_percent": {"Te 5p": 63, "Cu 3d": 20, "Hf 5d": 9, "Se 4p": 6, "the rest": 3}, "shares_within_0.3_eV_of_the_conduction_band_bottom_percent": {"Hf 5d": 71, "Te 5p": 13, "Cu 3d": 6, "Se 4p": 2, "Te 5s": 1, "the rest": 9}, "shares_of_the_highest_filled_state_percent": {"Te 5p": 69, "Cu 3d": 18, "Hf 5d": 8, "Se 4p": 4, "the rest": 2}, "shares_of_the_lowest_empty_state_percent": {"Hf 5d": 73, "Te 5p": 11, "Cu 3d": 4, "Te 5s": 1, "the rest": 10}}, "ground_state": {"method": "r²SCAN", "program": "our DFT code", "energy_above_hull_meV_per_atom": 32, "magnetic_order": "none"}, "notes_on_the_results": {"notes": ["Part of Hf 5d lies far down, among the s bands, which pull its lower mark down to −9.0 eV, and can pull its centre too, which comes out at −3.42 eV, so neither is given as a value."]}, "run_times": {"this_property": ["Our DFT code, r²SCAN single point with density of states (12 atoms, 256 k-points, 1,568-point k-mesh for the density of states): 1.7 min on 16 vCPUs (AMD EPYC)."]}}